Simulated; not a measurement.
{"formula": "YbNiIn2", "space_group": "Cmcm", "property": "relaxed structure and formation energy", "method": {"name": "r²SCAN", "program": "our DFT code", "known_error": "On alloys and other crystals with few anions or none in our tests, it missed measured formation enthalpies by 0.05 eV per atom and volumes by 1.5% on average."}, "notes": ["A learned potential took the relaxation's first steps, and DFT finished it. No distortion of lower symmetry was looked for, except any that an order of spins or orbitals brings, so the crystal may be unstable against one.", "The hull is built from a list of measured and predicted phases of these elements, in the same method. Most of those were relaxed by a learned potential and then loosely by DFT, which in a few left the potential's cell as it was.", "In our tests the cohesive energies of 22 transition metals missed by 0.4 eV per atom on average, and a compound carries its elements' errors in proportion.", "The states at the Fermi level are averaged over about 0.1 eV.", "The formation energy is relative to fcc Yb, ferromagnetic fcc Ni and tetragonal In.", "r²SCAN binds trivalent Yb too weakly, by about 0.6 eV for each Yb atom beyond its usual error, and divalent YbCl₂ by 0.4, in our tests against measurement. It also puts Yb's filled 4f levels too high, which narrows the gap of a compound of divalent Yb or closes it."], "caution": "Some of these results are doubtful; see the notes after them.", "values": {"formation_energy_eV_per_atom": -0.474, "energy_above_hull_meV_per_atom": 0, "cohesive_energy_eV_per_atom": 3.34, "band_gap_eV": 0.0, "states_at_fermi_level_per_eV_per_atom": 0.86, "unenhanced_sommerfeld_coefficient_mJ_per_K2_per_mol_of_atoms": 2.04, "density_g_per_cm3": 9.24, "volume_Å3_per_atom": 20.72, "magnetic_order": "none", "formation_energy_with_spin_orbit_eV_per_atom": -0.486, "band_gap_with_spin_orbit_eV": 0.0, "states_at_fermi_level_with_spin_orbit_per_eV_per_atom": null, "dimensions_of_bonding": 3, "is_polar": false, "nearest_neighbours_Å": {"Ni–In": 2.66, "Yb–Ni": 2.89}, "neighbours": {"Yb": "3 Ni (1 at 2.89 and 2 at 3.10 Å) and 10 In (4 at 3.24, 2 at 3.33 and 4 at 3.39 Å)", "Ni": "6 In (2 at 2.66 and 4 at 2.71 Å) and 3 Yb (1 at 2.89 and 2 at 3.10 Å)", "In": "3 Ni (1 at 2.66 and 2 at 2.71 Å), 4 In (1 at 2.99, 2 at 3.09 and 1 at 3.14 Å) and 5 Yb (2 at 3.24, 1 at 3.33 and 2 at 3.39 Å)"}, "shortest_distances_of_other_pairs_Å": {"Yb–Yb": 3.99}, "lowest_mixture_of_other_formulas": [{"formula": "YbIn2", "space_group": "P6_3/mmc", "share_of_atoms": 0.6, "formation_energy_eV_per_atom": -0.578, "structure_is_from": "the Materials Project"}, {"formula": "YbNi4In", "space_group": "F-43m", "share_of_atoms": 0.3, "formation_energy_eV_per_atom": -0.303, "structure_is_by_analogy": true}, {"formula": "NiIn", "space_group": "P6/mmm", "share_of_atoms": 0.1, "formation_energy_eV_per_atom": -0.222, "structure_is_from": "the Materials Project"}], "energy_above_that_mixture_meV_per_atom": -14}, "measured": ["Measured at an unlisted temperature: a = 4.307 Å, b = 10.330 Å and c = 7.581 Å (Zaremba et al., Zeitschrift für anorganische und allgemeine Chemie 630, 1903, 2004; COD 1537001). The relaxed volume is 1.7% smaller. In the measured cell, the relaxed fractional coordinates put every atom within 0.01 Å of its measured place.", "Measured: volume 21.08 Å³/atom (diffraction)."], "structure": {"cell": {"a": 4.273, "b": 10.281, "c": 7.546}, "sites": [["Yb", "4c", 0, 0.0625, 0.25], ["Ni", "4c", 0, 0.7815, 0.25], ["In", "8f", 0, 0.352, 0.0517]], "relaxed_in": "r²SCAN", "before_relaxation": {"source": "a measured one from the Crystallography Open Database", "space_group": "Cmcm", "cell": {"a": 4.307, "b": 10.33, "c": 7.581}, "sites": [["Yb", "4c", 0, 0.0622, 0.25], ["Ni", "4c", 0, 0.7812, 0.25], ["In", "8f", 0, 0.352, 0.0524]]}}, "notes_on_the_results": {"notes": ["One structure of this formula that might lie lower, YbNiIn₂ (a second form in space group Cmcm, with 40 atoms in its primitive cell), went uncalculated, so the energy above the hull may be too low.", "The values with spin–orbit coupling rest on a further run, with no atom moved. All the others leave it out. In our tests on six compounds, our DFT code and VASP differed by 0.01 eV per atom on average in the coupling's effect on the formation energy. The states vary steeply with energy near the Fermi level, so their average can be far from the density at that level itself.", "No other structure of this formula was found to lie lower.", "The relaxed crystal is itself among the listed phases, one from the Materials Project, and the Materials Project or the COD lists a sample in its space group.", "No lower state came from starting with parallel or opposed spins."]}, "run_times": {"relaxation_and_ground_state": ["Our DFT code, r²SCAN single point, 8 runs (8 atoms): from 19 s (256 k-points, light settings) to 5.5 min (240 k-points, spin-polarised, light settings) on 4 vCPUs (AMD EPYC), summing to 15 min.", "Our DFT code, r²SCAN single point, 4 runs (16 atoms, spin-polarised, light settings): from 52 s (120 k-points) to 75 s (128 k-points) on 16 vCPUs (AMD EPYC), summing to 3.9 min.", "Our DFT code, r²SCAN relaxation, 2 runs (8 atoms): 45 s (240 k-points, 7 steps) and 53 s (540 k-points, 4 steps) on 16 vCPUs (AMD EPYC).", "Our DFT code, r²SCAN single point with band energies (8 atoms, 288 k-points, bands at 244 k-points): 20 s on 16 vCPUs (AMD EPYC).", "Our DFT code, r²SCAN single point with density of states (8 atoms, 108 k-points, 864-point k-mesh for the density of states): 28 s on 4 vCPUs (AMD EPYC).", "Our DFT code, r²SCAN+SOC single point with density of states (8 atoms, 108 k-points, 864-point k-mesh for the density of states): 2.2 min on 16 vCPUs (AMD EPYC).", "Together these used 3.2 vCPU-hours."]}}